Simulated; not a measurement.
{"fragment": "SiCl2I2", "formula": "SiCl2I2", "face": "ScSi(010)", "about": "Part of a network of reactions for the thermal atomic layer deposition of ScSi on itself. The slab was cut from the crystal at rev-vdW-DF2's lattice (a = 3.975, b = 9.870, c = 3.658 Å), and is 7.6 Å thick, with its lowest 50% of atoms held and Sc and Si outermost. In rev-vdW-DF2 it had the lowest surface energy of 26 endings of 9 low-index faces that aren't polar, each in its smallest cell, at chemical potentials midway between those of the film's equilibria with its two neighbouring solids. In rev-vdW-DF2's tests of this slab with Cl, CO and an adatom, a finer k-mesh than the energies' moved an energy of adsorption by up to 0.01 eV (0.6%), a wider cell (where the site was the same) by 0.007 eV (0.3%), and more held layers by 0.02 eV (1.1%), where the percentages are of those energies' mean size. Its low work function can bring the program's warning of density in the vacuum, but 7.5 Å more vacuum moved the energies of HN(CH₃)₂, CH₃ and Br by at most 0.001 eV (0.1% of their binding).", "method": "Plane-wave PAW DFT. rev-vdW-DF2 made the structures and vibrations, from starts that learned potentials proposed, and r²SCAN+rVV10, optB88-vdW and RPBE are single points on those structures. optB88-vdW is close kin to rev-vdW-DF2, so their agreement shows little, and RPBE has no dispersion, so it binds large fragments too weakly. A star marks what is adsorbed. Each fragment is alone in its cell on a clean face, where a film that grows is crowded and rough. Energies are electronic, with no zero-point energy unless they say so. The slab is Sc32Si32, with its lowest 32 atoms held, in a cell of 1.16 nm² by 27.5 Å, with a dipole correction. Its k-mesh is 2×2 shifted for structures and 3×3 for energies, which are extrapolated from a Gaussian smearing of 0.2 eV. Each energy had a search for lower electronic states. rev-vdW-DF2's also tested for a magnet, and the other methods have spin only where it found one. Free molecules and solids were relaxed in rev-vdW-DF2 too, in cells and meshes of their own, and each method has one cutoff for them and the slab. Atoms count as bonded within 1.22 times the sum of their covalent radii plus 0.1 Å, and hollows of different stacking aren't told apart. Wavenumbers are with the slab held still, so by the reduced mass the stretch of a bond to one of its atoms is too low, by up to about half where that atom is much the lighter.", "search": "The learned potential PET-MAD relaxed 112 starts, which were made by bringing the free molecule down onto the face, so a form that lies behind a barrier isn't among them. It then tried 96 changes to the lowest. Another learned potential relaxed 144 more starts. DFT relaxed 3 of the proposed structures.", "known_errors": ["Against 9 binding energies of H, O and small molecules on Ru, Rh and Ir, derived from measurements, the mean absolute error was 0.33 eV (29% of the mean size) in rev-vdW-DF2, 0.49 (43%) in r²SCAN+rVV10, 0.33 (29%) in optB88-vdW and 0.29 (25%) in RPBE. In rev-vdW-DF2, all of them were too strong. RPBE's error is mostly that of NH₃ and two alkanes, which it binds too weakly or not at all. In rev-vdW-DF2, 7 differences between them of over 0.2 eV (0.61 on average) were 25% off, and 100% had the right sign. So rev-vdW-DF2 missed our pass mark (0.2 eV and 25%, with differences under 50% off and 85% right in sign). Trends between faces are barely tested. No measured case had a halogen, a precursor or a large ligand, or was on Mo or a compound.", "A random 75 early fragments were searched again, about three times as hard and from another seed. In rev-vdW-DF2 that found a state over 0.1 eV lower (3% of a mean formation energy) in 6 of them, by at most 0.8 eV. The larger ones among them had had about 50 to 65 starts on PET-MAD, where later ones have 112."], "first_starts_that_became_something_else_on_PET-MAD": {"SiCl2I* + I*": 51, "2 Cl* + 2 I* + Si*": 27, "SiCl* + Cl* + 2 I*": 13, "SiCl2* + 2 I*": 8, "others": 12}, "outcome": "No minimum was found in which it stays whole. In rev-vdW-DF2 the lowest of its starts relaxed to SiCl2I* + I*.", "run_times": ["a search for a fragment's poses with the learned potential PET-MAD (69 atoms): 756 s on 16 vCPUs (AMD EPYC).", "relaxations with a learned potential, and not DFT (69 atoms): 43 s on one shared H100.", "rev-vdW-DF2 relaxation of a slab, 4 runs (64 to 69 atoms): 66 to 452 s each on 16 vCPUs (AMD EPYC, Intel Xeon).", "rev-vdW-DF2 single point on a slab, with a search for lower electronic states, 2 runs (64 atoms): 44 to 457 s each on 16 vCPUs (Intel Xeon).", "r²SCAN+rVV10 single point on a slab, with a search for lower electronic states (64 atoms): 309 s on 16 vCPUs (Intel Xeon).", "optB88-vdW single point on a slab, with a search for lower electronic states (64 atoms): 57 s on 16 vCPUs (Intel Xeon).", "RPBE single point on a slab, with a search for lower electronic states (64 atoms): 38 s on 16 vCPUs (AMD EPYC)."]}